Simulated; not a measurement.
{"formula": "Y5Si4", "space_group": "P4_12_12", "property": "relaxed structure and formation energy", "method": {"name": "r²SCAN", "program": "dft", "known_error": "On alloys and other crystals with few anions or none in our tests, it missed measured formation enthalpies by 0.05 eV per atom and volumes by 1.5% on average. Its competing phases and elements may have used any of our builds. Put on one zero, their energies agreed within 0.13 meV per atom in nine of ten, but about one magnetic run in fifty ended in another state."}, "notes": ["A learned potential took the relaxation's first steps, and DFT finished it. No distortion of lower symmetry was looked for, except any that an order of spins or orbitals brings, so the crystal may be unstable against one.", "The hull is built from a list of measured and predicted phases of these elements, in the same method. Most of those were relaxed by a learned potential and then loosely by DFT, which in a few left the potential's cell as it was.", "In our tests the cohesive energies of 22 transition metals missed by 0.4 eV per atom on average, and a compound carries its elements' errors in proportion.", "The states at the Fermi level are averaged over about 0.1 eV.", "A label such as Y1 counts that element's sites, in the structure's order.", "The formation energy is relative to hcp Y (ferromagnetic in r²SCAN, unlike the real metal; the moments lower that metal by about 40 meV per Y atom) and diamond Si."], "caution": "Some of these results are doubtful; see the notes after them.", "structure": {"cell": {"a": 7.682, "c": 14.254}, "sites": [["Y", "4a", 0.1849, 0.1849, 0], ["Y", "8b", 0.0093, 0.6323, 0.7052], ["Y", "8b", 0.0132, 0.1352, 0.6232], ["Si", "8b", 0.0655, 0.2917, 0.8105], ["Si", "8b", 0.1615, 0.8004, 0.9407]], "relaxed_in": "r²SCAN", "before_relaxation": {"source": "a guess, made by putting other elements into another crystal's structure, and relaxing or resizing it with learned potentials", "space_group": "P4_12_12", "cell": {"a": 7.656, "c": 14.376}, "sites": [["Y", "4a", 0.1851, 0.1851, 0], ["Y", "8b", 0.0085, 0.6313, 0.7041], ["Y", "8b", 0.0132, 0.1362, 0.6239], ["Si", "8b", 0.066, 0.2928, 0.8114], ["Si", "8b", 0.1622, 0.803, 0.9424]]}}, "values": {"formation_energy_eV_per_atom": -0.837, "energy_above_hull_meV_per_atom": 11, "cohesive_energy_eV_per_atom": 5.2, "band_gap_eV": 0.0, "states_at_fermi_level_per_eV_per_atom": 0.79, "unenhanced_sommerfeld_coefficient_mJ_per_K2_per_mol_of_atoms": 1.86, "density_g_per_cm3": 4.4, "volume_Å3_per_atom": 23.36, "magnetic_order": "ferromagnetic", "kind_of_order_is_decided_in_this_method": false, "net_moment_μB_per_formula_unit": 1.02, "dimensions_of_bonding": 3, "is_polar": false, "nearest_neighbours_Å": {"Si–Si": 2.51, "Y–Si": 2.84}, "neighbours": {"Y1": "6 Si (2 at 2.97, 2 at 3.05 and 2 at 3.08 Å) and 8 Y at 3.38 to 3.57 Å", "Y2": "7 Si (6 at 3.00 to 3.28 and 1 at 3.78 Å) and 7 Y at 3.54 to 3.84 Å", "Y3": "6 Si at 2.84 to 3.00 Å and 6 Y at 3.38 to 3.83 Å", "Si1": "1 Si at 2.51 Å and 8 Y at 2.95 to 3.28 Å", "Si2": "1 Si at 2.51 Å and 8 Y (7 at 2.84 to 3.18 and 1 at 3.78 Å)"}, "lowest_mixture_of_other_formulas": [{"formula": "YSi", "space_group": "Cmcm", "share_of_atoms": 0.556, "formation_energy_eV_per_atom": -0.9, "structure_is_from": "the Materials Project"}, {"formula": "Y5Si3", "space_group": "P6_3/mcm", "share_of_atoms": 0.444, "formation_energy_eV_per_atom": -0.784, "structure_is_from": "the Materials Project"}], "energy_above_that_mixture_meV_per_atom": 11}, "measured": ["Measured on Y5Si4 (phase not stated): density 4.51 g/cm³ (X-ray)."], "notes_on_the_results": {"notes": ["Another structure of this formula, one from the Materials Project in space group P2_1/c, is level with the crystal, and has nearly the same volume.", "The relaxed crystal is itself among the listed phases, one built by analogy with a form of Ce₅Si₄.", "The magnetic order is undecided, since the lowest states are too close to rank with confidence. DFT often gives a metal weak moments that the real one lacks, so this one's may not be real."]}, "run_times": {"relaxation_and_ground_state": ["The learned potential PET-MAD, first guess at the structure, which DFT may not use (36 atoms): 10 s on 4 vCPUs (AMD EPYC).", "r²SCAN single point, 16 runs: from 12 s (36 atoms, 75 k-points, light settings) to 2.8 min (36 atoms, 128 k-points, spin-polarised) on 16 vCPUs (AMD EPYC), summing to 18 min.", "r²SCAN relaxation, 2 runs (36 atoms, 75 k-points, 5 steps): 29 s and 2.8 min (spin-polarised) on 16 vCPUs (AMD EPYC).", "r²SCAN single point with band energies (36 atoms, 128 k-points, bands at 58 k-points, spin-polarised): 3.1 min on 16 vCPUs (AMD EPYC).", "Together these used 6.6 vCPU-hours."]}}